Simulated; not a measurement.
{"material": "amorphous Al₀.₉Sc₀.₁O₁.₀₉N₀.₂₇ on Si", "family": "amorphous insulators on silicon, germanium and other cubic channels", "design": {"channel": "Si", "host": "Al", "guest": "Sc", "share": 0.1, "nitrogen": 0.2}, "what": "one periodic stack of amorphous Al₀.₉Sc₀.₁O₁.₀₉N₀.₂₇ and Si(001), with two interfaces", "formula": "Al53Sc6N19O76Si88", "method": "A stack is periodic, with two abrupt interfaces on Si(001), and has no native oxide, interlayer, hydrogen or fixed charge. The insulator has just enough extra anions to take the electrons of the faces' cut bonds. The insulator was melted and quenched between the faces by the learned potential PET-MAD, with every mass set to 25 u, under restraints that keep the channel whole, its back bonds free of anions, the anions apart and the film unpolarised. Then r²SCAN relaxed it for up to about eight steps at one k-point, with the channel's inner planes held, and lined up the two sides by the potentials at their atoms. The insulator's edges are medians over 6 cells of the glass alone, which PET-MAD quenched and r²SCAN relaxed. They are from PBE0 with 1/ε∞ of exact exchange, in one snapshot of PET-MAD's zero-point and 300 K vibrations. The channel's edges are HSE06's at r²SCAN's lattice, with the valence edge raised as spin–orbit coupling raises r²SCAN's. The code is our DFT code, but for the channel's lattice and spin–orbit shift and the glass's ε∞, which are VASP's.", "check_against_measurements": {"summary": "This method failed its check, against internal photoemission from one group on 12 channels and photoemission from seven groups on silicon. Between channels, a change in the insulator's conduction edge over the channel's valence edge was 0.68 eV off (root mean square), where 0.5 was allowed and predicting no change gives 0.70. A change of insulator was 0.69 eV off for electrons, against 0.64, and 0.87 for holes, against 0.92. Without silica, both were about twice as far off as predicting no change. Against internal photoemission, the conduction edges of insulators other than silica lay 0.5 eV too low on silicon, on average, and 0.5 eV too high on germanium. Barriers for holes were 0.7 eV too high on average, and Al₂O₃'s and HfO₂'s on silicon 0.9 to 2.3 eV too high. Nine of the alloy channels weren't compared, SiGe among them. The channel's gap, which the barrier for electrons subtracts, is unchecked, as are the density, the permittivity and the bonds.", "properties": {}}, "caveats": ["The potential feels no long-range field, and it sets where the ions near the interface end up, and so the interface's dipole. Melting eight pairs again in r²SCAN moved their mean barriers by up to 0.7 eV, and the standard errors leave that out.", "A stack has a gap if r²SCAN gives it over 0.3 eV at its one k-point. The others are averaged in, and the mean is unsound if they are the majority.", "By our own rule, a cell is partly crystallised if its cations' strongest Bragg peak is over half a perfect crystal's. Glassy ones have 0.15 to 0.4 of it, and some lie between.", "The hybrid's gaps of these glasses can miss those of real films by about 2 eV either way. Silica's is 9.9 eV against a measured 8.9 (Afanas'ev and Stesmans, 2000)."], "why_null": "On silicon, melts by this potential put the conduction edges of Al₂O₃, AlN and ZrO₂ 0.9 to 1.7 eV below those from internal photoemission, so such melts' barriers are left null where the cations are mostly Al or mostly Zr.", "against_photoemission": "This very pair wasn't compared. In the check's Al₂O₃ on Si, the insulator's conduction edge over the channel's valence edge is 1.37 eV below the median of 4 series of measurements (whose values span 0.6 eV), and the barrier for holes is 1.87 eV above the median of 6 series of measurements (whose values span 1.0 eV). Nitrogen moves the valence edge, and this design may miss by another amount.", "this_stack": {"electron_barrier_ev": null, "hole_barrier_ev": null, "r2scan_gap_at_one_k_point_ev": 1.031}, "mean_of_all_stacks": {"electron_barrier_ev": null, "hole_barrier_ev": null, "percent_with_a_gap": 100.0}, "partly_crystallised": false, "strongest_bragg_peak_of_the_cations": 0.238, "mean_atom_of_the_channel_faces": {"bonds_to_insulator_anions": 2.0, "bonds_to_insulator_cations": 0.188, "bonds_along_the_face": 0.0, "share_with_under_four_bonds": 0.0}, "largest_force_left_ev_angstrom": 0.056, "quench_ps": 14.1, "structure_from_learned_potential": {"lattice_angstrom": [[10.88, 0.0, 0.0], [0.0, 10.88, 0.0], [0.0, 0.0, 30.786]], "sites_fractional": [["Si", 0.9636, 0.9809, 0.4431], ["Si", 0.2637, 0.2665, 0.441], ["Si", 0.0349, 0.5297, 0.4468], ["Si", 0.2337, 0.7334, 0.4439], ["Si", 0.5303, 0.0316, 0.4421], ["Si", 0.7297, 0.2636, 0.4412], ["Si", 0.4497, 0.4839, 0.4431], ["Si", 0.7702, 0.7615, 0.4367], ["Si", 0.1252, 0.3798, 0.3989], ["Si", 0.3795, 0.1294, 0.3977], ["Si", 0.1243, 0.8834, 0.402], ["Si", 0.3674, 0.6318, 0.3962], ["Si", 0.6139, 0.3935, 0.3982], ["Si", 0.8708, 0.1368, 0.4004], ["Si", 0.6299, 0.882, 0.3972], ["Si", 0.8877, 0.6236, 0.3974], ["Si", 0.001, 0.2532, 0.355], ["Si", 0.2525, 0.0015, 0.3553], ["Si", 0.0062, 0.7545, 0.3542], ["Si", 0.2482, 0.5006, 0.3529], ["Si", 0.5023, 0.2549, 0.3534], ["Si", 0.7535, 0.006, 0.3534], ["Si", 0.5019, 0.7541, 0.3544], ["Si", 0.7532, 0.5039, 0.3543], ["Si", 0.125, 0.125, 0.3092], ["Si", 0.375, 0.375, 0.3092], ["Si", 0.125, 0.625, 0.3092], ["Si", 0.375, 0.875, 0.3092], ["Si", 0.625, 0.125, 0.3092], ["Si", 0.875, 0.375, 0.3092], ["Si", 0.625, 0.625, 0.3092], ["Si", 0.875, 0.875, 0.3092], ["Si", 0.0, 0.0, 0.265], ["Si", 0.25, 0.25, 0.265], ["Si", 0.0, 0.5, 0.265], ["Si", 0.25, 0.75, 0.265], ["Si", 0.5, 0.0, 0.265], ["Si", 0.75, 0.25, 0.265], ["Si", 0.5, 0.5, 0.265], ["Si", 0.75, 0.75, 0.265], ["Si", 0.125, 0.375, 0.2209], ["Si", 0.375, 0.125, 0.2209], ["Si", 0.125, 0.875, 0.2209], ["Si", 0.375, 0.625, 0.2209], ["Si", 0.625, 0.375, 0.2209], ["Si", 0.875, 0.125, 0.2209], ["Si", 0.625, 0.875, 0.2209], ["Si", 0.875, 0.625, 0.2209], ["Si", 0.0, 0.25, 0.1767], ["Si", 0.25, 0.0, 0.1767], ["Si", 0.0, 0.75, 0.1767], ["Si", 0.25, 0.5, 0.1767], ["Si", 0.5, 0.25, 0.1767], ["Si", 0.75, 0.0, 0.1767], ["Si", 0.5, 0.75, 0.1767], ["Si", 0.75, 0.5, 0.1767], ["Si", 0.125, 0.125, 0.1325], ["Si", 0.375, 0.375, 0.1325], ["Si", 0.125, 0.625, 0.1325], ["Si", 0.375, 0.875, 0.1325], ["Si", 0.625, 0.125, 0.1325], ["Si", 0.875, 0.375, 0.1325], ["Si", 0.625, 0.625, 0.1325], ["Si", 0.875, 0.875, 0.1325], ["Si", 0.9977, 0.9993, 0.0883], ["Si", 0.25, 0.2548, 0.0864], ["Si", 0.0025, 0.4967, 0.0871], ["Si", 0.2486, 0.7552, 0.0884], ["Si", 0.5042, 0.9929, 0.087], ["Si", 0.7488, 0.2514, 0.0886], ["Si", 0.4957, 0.5001, 0.0874], ["Si", 0.7538, 0.7519, 0.088], ["Si", 0.1338, 0.3879, 0.0381], ["Si", 0.3723, 0.1174, 0.0456], ["Si", 0.1265, 0.8812, 0.0436], ["Si", 0.3736, 0.6333, 0.044], ["Si", 0.6226, 0.3721, 0.044], ["Si", 0.8711, 0.1242, 0.0448], ["Si", 0.6403, 0.8767, 0.0402], ["Si", 0.8765, 0.6237, 0.0445], ["Si", 0.011, 0.2377, 0.0045], ["Si", 0.2234, 0.0317, 0.9969], ["Si", 0.0132, 0.7406, 0.0024], ["Si", 0.2342, 0.5493, 0.992], ["Si", 0.514, 0.2212, 0.0032], ["Si", 0.738, 0.0301, 0.9912], ["Si", 0.5246, 0.7316, 0.0019], ["Si", 0.7233, 0.5244, 0.0025], ["N", 0.7246, 0.6288, 0.8102], ["Al", 0.4056, 0.6837, 0.5199], ["Sc", 0.1464, 0.5698, 0.536], ["O", 0.0928, 0.194, 0.5646], ["Al", 0.7483, 0.693, 0.8648], ["Al", 0.7195, 0.8853, 0.71], ["Al", 0.7271, 0.0625, 0.7924], ["O", 0.5074, 0.9683, 0.892], ["Al", 0.3751, 0.1415, 0.6679], ["Sc", 0.2522, 0.275, 0.5943], ["O", 0.6778, 0.7067, 0.6181], ["N", 0.797, 0.017, 0.9363], ["O", 0.4872, 0.2003, 0.8696], ["O", 0.8465, 0.4825, 0.8676], ["O", 0.7817, 0.5635, 0.5497], ["O", 0.9773, 0.4767, 0.4936], ["N", 0.163, 0.8495, 0.6223], ["O", 0.857, 0.2581, 0.6982], ["O", 0.0312, 0.4372, 0.9075], ["Al", 0.6639, 0.6591, 0.6726], ["O", 0.419, 0.9875, 0.7977], ["O", 0.9892, 0.0194, 0.4975], ["Al", 0.531, 0.506, 0.7252], ["Al", 0.4158, 0.0576, 0.8526], ["N", 0.7772, 0.7191, 0.7143], ["Al", 0.6157, 0.5293, 0.9273], ["Al", 0.9108, 0.871, 0.5172], ["O", 0.1262, 0.3642, 0.8277], ["O", 0.0546, 0.7966, 0.7136], ["Al", 0.5905, 0.3105, 0.7707], ["O", 0.8026, 0.4961, 0.6496], ["O", 0.0178, 0.5795, 0.6918], ["Al", 0.6725, 0.9841, 0.8911], ["O", 0.3012, 0.5318, 0.9443], ["O", 0.9312, 0.8125, 0.9675], ["O", 0.4694, 0.8203, 0.9655], ["O", 0.2744, 0.2066, 0.7054], ["O", 0.4629, 0.5472, 0.4944], ["N", 0.7406, 0.3217, 0.4927], ["Al", 0.5188, 0.0103, 0.754], ["N", 0.2993, 0.6529, 0.5643], ["Al", 0.1934, 0.6307, 0.8121], ["O", 0.2809, 0.0861, 0.6259], ["Al", 0.5263, 0.3857, 0.6286], ["O", 0.7058, 0.68, 0.4746], ["O", 0.1391, 0.6613, 0.8791], ["O", 0.8983, 0.3794, 0.5723], ["N", 0.498, 0.9881, 0.4927], ["O", 0.8592, 0.1353, 0.7779], ["O", 0.4718, 0.2631, 0.5337], ["O", 0.8952, 0.4085, 0.777], ["Al", 0.2185, 0.1938, 0.7607], ["O", 0.9264, 0.2748, 0.9607], ["O", 0.2166, 0.9978, 0.5356], ["Al", 0.0293, 0.77, 0.5991], ["O", 0.8163, 0.9871, 0.6871], ["O", 0.5475, 0.7284, 0.5441], ["Sc", 0.5028, 0.6366, 0.6024], ["Al", 0.4038, 0.4054, 0.526], ["O", 0.8968, 0.6943, 0.8909], ["O", 0.2769, 0.3178, 0.8874], ["N", 0.5452, 0.5297, 0.6662], ["O", 0.4438, 0.012, 0.6993], ["O", 0.3268, 0.7929, 0.4847], ["O", 0.7643, 0.4756, 0.9513], ["Al", 0.7635, 0.8449, 0.6095], ["Al", 0.1129, 0.316, 0.8829], ["O", 0.6252, 0.1522, 0.4567], ["O", 0.7909, 0.2636, 0.8963], ["Al", 0.7468, 0.3647, 0.6773], ["O", 0.754, 0.8536, 0.8767], ["N", 0.1019, 0.3418, 0.6372], ["O", 0.2051, 0.7949, 0.8121], ["Al", 0.1138, 0.1096, 0.5168], ["Al", 0.1223, 0.2527, 0.6882], ["N", 0.2654, 0.9983, 0.9455], ["N", 0.6632, 0.9152, 0.7658], ["N", 0.1483, 0.6226, 0.4692], ["Al", 0.6812, 0.7268, 0.766], ["Al", 0.9286, 0.7155, 0.6911], ["Al", 0.6119, 0.2202, 0.5133], ["Al", 0.9956, 0.5756, 0.8724], ["Sc", 0.1508, 0.9397, 0.6966], ["O", 0.5606, 0.3929, 0.901], ["N", 0.2522, 0.0022, 0.8571], ["O", 0.6057, 0.6285, 0.8833], ["O", 0.2502, 0.4066, 0.5499], ["O", 0.659, 0.3888, 0.7257], ["Al", 0.0619, 0.4459, 0.7793], ["N", 0.8729, 0.8614, 0.4592], ["O", 0.4102, 0.2773, 0.6382], ["Al", 0.7935, 0.475, 0.8144], ["Al", 0.8974, 0.1131, 0.674], ["Sc", 0.5896, 0.9494, 0.5515], ["O", 0.118, 0.6443, 0.9825], ["O", 0.1098, 0.1334, 0.9868], ["Al", 0.8403, 0.4285, 0.519], ["Al", 0.2674, 0.7161, 0.6185], ["O", 0.6588, 0.2799, 0.6361], ["O", 0.6218, 0.1283, 0.9833], ["Al", 0.7123, 0.1387, 0.6074], ["O", 0.874, 0.158, 0.6185], ["O", 0.2887, 0.8044, 0.7122], ["Al", 0.9858, 0.2655, 0.5982], ["N", 0.3324, 0.5427, 0.8401], ["Al", 0.2906, 0.6128, 0.8954], ["O", 0.1878, 0.568, 0.7572], ["Al", 0.8705, 0.397, 0.9181], ["Al", 0.2592, 0.96, 0.5915], ["Al", 0.4284, 0.8418, 0.6855], ["O", 0.0341, 0.5765, 0.8154], ["O", 0.3239, 0.774, 0.896], ["O", 0.4293, 0.2722, 0.9643], ["O", 0.6727, 0.9807, 0.6173], ["O", 0.5962, 0.1512, 0.7656], ["Al", 0.647, 0.2596, 0.8672], ["O", 0.0555, 0.1018, 0.6807], ["Al", 0.1513, 0.0397, 0.9029], ["Al", 0.2572, 0.947, 0.8004], ["N", 0.3588, 0.3714, 0.4637], ["Al", 0.2922, 0.3725, 0.8303], ["O", 0.4103, 0.7672, 0.6363], ["O", 0.0488, 0.908, 0.8938], ["O", 0.045, 0.168, 0.8964], ["O", 0.69, 0.0947, 0.848], ["Al", 0.8892, 0.1555, 0.9216], ["N", 0.7704, 0.8487, 0.5495], ["O", 0.3234, 0.2412, 0.7992], ["O", 0.5383, 0.6443, 0.7566], ["O", 0.6678, 0.3578, 0.8192], ["Al", 0.9192, 0.2616, 0.7531], ["O", 0.5839, 0.8098, 0.6897], ["O", 0.0214, 0.5889, 0.6003], ["N", 0.6051, 0.6102, 0.98], ["O", 0.4734, 0.4225, 0.7713], ["Al", 0.8616, 0.5238, 0.5982], ["O", 0.0196, 0.7779, 0.5433], ["O", 0.4055, 0.9223, 0.5686], ["Al", 0.705, 0.6998, 0.5302], ["Al", 0.3906, 0.8961, 0.9263], ["O", 0.1904, 0.0291, 0.7577], ["N", 0.0848, 0.2964, 0.7446], ["Al", 0.0921, 0.5105, 0.6475], ["Sc", 0.5249, 0.5601, 0.8203], ["O", 0.6712, 0.1245, 0.5533], ["Al", 0.3544, 0.9384, 0.5133], ["Al", 0.1731, 0.6703, 0.7118], ["O", 0.4916, 0.463, 0.5799], ["O", 0.9029, 0.7868, 0.6355], ["Al", 0.425, 0.3021, 0.9105], ["Al", 0.8999, 0.8502, 0.9136], ["O", 0.224, 0.6029, 0.6585], ["Al", 0.1811, 0.8255, 0.8707], ["O", 0.1824, 0.1869, 0.4754]]}, "structure_after_r2scan": {"lattice_angstrom": [[10.88, 0.0, 0.0], [0.0, 10.88, 0.0], [0.0, 0.0, 30.786]], "sites_fractional": [["Si", 0.9606, 0.9754, 0.4429], ["Si", 0.2619, 0.2596, 0.4404], ["Si", 0.032, 0.5248, 0.4454], ["Si", 0.2313, 0.7287, 0.4431], ["Si", 0.5278, 0.0258, 0.4413], ["Si", 0.7251, 0.2572, 0.4409], ["Si", 0.4477, 0.4779, 0.4425], ["Si", 0.7678, 0.7559, 0.4358], ["Si", 0.1243, 0.3758, 0.3991], ["Si", 0.3776, 0.1244, 0.3977], ["Si", 0.1232, 0.8814, 0.4025], ["Si", 0.3669, 0.6288, 0.3962], ["Si", 0.6128, 0.3904, 0.3982], ["Si", 0.8695, 0.1337, 0.4009], ["Si", 0.6285, 0.8784, 0.3972], ["Si", 0.886, 0.6204, 0.3968], ["Si", 0.9995, 0.2512, 0.3547], ["Si", 0.2507, 0.9989, 0.3547], ["Si", 0.005, 0.7528, 0.354], ["Si", 0.2465, 0.4986, 0.3527], ["Si", 0.5004, 0.2523, 0.3533], ["Si", 0.7521, 0.0038, 0.3533], ["Si", 0.5005, 0.7521, 0.3539], ["Si", 0.7515, 0.5012, 0.3537], ["Si", 0.125, 0.125, 0.3092], ["Si", 0.375, 0.375, 0.3092], ["Si", 0.125, 0.625, 0.3092], ["Si", 0.375, 0.875, 0.3092], ["Si", 0.625, 0.125, 0.3092], ["Si", 0.875, 0.375, 0.3092], ["Si", 0.625, 0.625, 0.3092], ["Si", 0.875, 0.875, 0.3092], ["Si", 0.0, 0.0, 0.265], ["Si", 0.25, 0.25, 0.265], ["Si", 0.0, 0.5, 0.265], ["Si", 0.25, 0.75, 0.265], ["Si", 0.5, 0.0, 0.265], ["Si", 0.75, 0.25, 0.265], ["Si", 0.5, 0.5, 0.265], ["Si", 0.75, 0.75, 0.265], ["Si", 0.125, 0.375, 0.2209], ["Si", 0.375, 0.125, 0.2209], ["Si", 0.125, 0.875, 0.2209], ["Si", 0.375, 0.625, 0.2209], ["Si", 0.625, 0.375, 0.2209], ["Si", 0.875, 0.125, 0.2209], ["Si", 0.625, 0.875, 0.2209], ["Si", 0.875, 0.625, 0.2209], ["Si", 0.0, 0.25, 0.1767], ["Si", 0.25, 0.0, 0.1767], ["Si", 0.0, 0.75, 0.1767], ["Si", 0.25, 0.5, 0.1767], ["Si", 0.5, 0.25, 0.1767], ["Si", 0.75, 0.0, 0.1767], ["Si", 0.5, 0.75, 0.1767], ["Si", 0.75, 0.5, 0.1767], ["Si", 0.125, 0.125, 0.1325], ["Si", 0.375, 0.375, 0.1325], ["Si", 0.125, 0.625, 0.1325], ["Si", 0.375, 0.875, 0.1325], ["Si", 0.625, 0.125, 0.1325], ["Si", 0.875, 0.375, 0.1325], ["Si", 0.625, 0.625, 0.1325], ["Si", 0.875, 0.875, 0.1325], ["Si", 0.9987, 0.9975, 0.0886], ["Si", 0.2505, 0.2528, 0.0866], ["Si", 0.0029, 0.4953, 0.0872], ["Si", 0.2497, 0.7531, 0.0885], ["Si", 0.5045, 0.9915, 0.0873], ["Si", 0.7491, 0.2497, 0.0889], ["Si", 0.4969, 0.4985, 0.0876], ["Si", 0.7548, 0.7502, 0.0883], ["Si", 0.1326, 0.3841, 0.0381], ["Si", 0.3704, 0.1135, 0.0458], ["Si", 0.1254, 0.8775, 0.0437], ["Si", 0.3733, 0.6295, 0.044], ["Si", 0.6218, 0.3684, 0.0441], ["Si", 0.8697, 0.1203, 0.0452], ["Si", 0.6392, 0.8726, 0.0406], ["Si", 0.8752, 0.6199, 0.0446], ["Si", 0.0105, 0.2323, 0.0052], ["Si", 0.2219, 0.0258, 0.9974], ["Si", 0.0124, 0.7355, 0.0031], ["Si", 0.2327, 0.5442, 0.9931], ["Si", 0.5124, 0.2172, 0.0041], ["Si", 0.7353, 0.0259, 0.9923], ["Si", 0.5241, 0.7266, 0.0023], ["Si", 0.7221, 0.5191, 0.0029], ["N", 0.7248, 0.6198, 0.8106], ["Al", 0.4035, 0.6758, 0.5194], ["Sc", 0.1412, 0.5675, 0.5341], ["O", 0.0927, 0.1832, 0.5648], ["Al", 0.746, 0.6827, 0.8654], ["Al", 0.7154, 0.8768, 0.7106], ["Al", 0.7248, 0.0512, 0.7935], ["O", 0.5034, 0.958, 0.8917], ["Al", 0.3714, 0.1329, 0.6679], ["Sc", 0.2535, 0.2668, 0.5926], ["O", 0.6707, 0.7006, 0.62], ["N", 0.7927, 0.0092, 0.9373], ["O", 0.4834, 0.191, 0.8696], ["O", 0.8425, 0.473, 0.8682], ["O", 0.7793, 0.5542, 0.5496], ["O", 0.9741, 0.4723, 0.4925], ["N", 0.1592, 0.8396, 0.6218], ["O", 0.854, 0.245, 0.6986], ["O", 0.0282, 0.4278, 0.9073], ["Al", 0.6495, 0.6572, 0.6743], ["O", 0.4155, 0.9758, 0.7977], ["O", 0.9877, 0.0115, 0.4975], ["Al", 0.5279, 0.4926, 0.7253], ["Al", 0.4123, 0.0474, 0.8528], ["N", 0.7709, 0.7101, 0.7139], ["Al", 0.6122, 0.5206, 0.9279], ["Al", 0.9091, 0.8615, 0.5165], ["O", 0.1236, 0.3537, 0.828], ["O", 0.0482, 0.7843, 0.7132], ["Al", 0.5894, 0.2993, 0.7708], ["O", 0.8084, 0.4771, 0.6485], ["O", 0.0145, 0.568, 0.6921], ["Al", 0.6689, 0.9742, 0.8924], ["O", 0.2987, 0.5234, 0.9452], ["O", 0.9307, 0.8039, 0.9672], ["O", 0.4708, 0.8146, 0.9652], ["O", 0.2706, 0.1959, 0.7053], ["O", 0.4592, 0.5393, 0.4945], ["N", 0.7353, 0.3145, 0.4927], ["Al", 0.5162, 0.9999, 0.7546], ["N", 0.2966, 0.6445, 0.5641], ["Al", 0.1888, 0.6195, 0.8129], ["O", 0.2808, 0.075, 0.6256], ["Al", 0.524, 0.3764, 0.6288], ["O", 0.7037, 0.6742, 0.4739], ["O", 0.1378, 0.6493, 0.8775], ["O", 0.8991, 0.3687, 0.5704], ["N", 0.4964, 0.9795, 0.4922], ["O", 0.8571, 0.124, 0.7792], ["O", 0.4656, 0.254, 0.5353], ["O", 0.8915, 0.3961, 0.7775], ["Al", 0.2145, 0.1824, 0.7605], ["O", 0.9249, 0.2671, 0.961], ["O", 0.2147, 0.9895, 0.5353], ["Al", 0.0254, 0.7593, 0.5986], ["O", 0.8141, 0.977, 0.6879], ["O", 0.5462, 0.7193, 0.5439], ["Sc", 0.5001, 0.6275, 0.6015], ["Al", 0.399, 0.3963, 0.5243], ["O", 0.8954, 0.6844, 0.8908], ["O", 0.2742, 0.3072, 0.8877], ["N", 0.5425, 0.5201, 0.6666], ["O", 0.4395, 0.0041, 0.7], ["O", 0.3241, 0.785, 0.4848], ["O", 0.762, 0.4678, 0.9517], ["Al", 0.7597, 0.8346, 0.6091], ["Al", 0.1103, 0.3059, 0.8835], ["O", 0.6193, 0.1475, 0.4568], ["O", 0.7882, 0.2545, 0.8967], ["Al", 0.7463, 0.3528, 0.677], ["O", 0.7508, 0.8434, 0.8777], ["N", 0.0996, 0.3311, 0.6369], ["O", 0.2028, 0.7841, 0.8119], ["Al", 0.1127, 0.1017, 0.5162], ["Al", 0.1189, 0.242, 0.6879], ["N", 0.2626, 0.9894, 0.9459], ["N", 0.6608, 0.9048, 0.7669], ["N", 0.1458, 0.6172, 0.4683], ["Al", 0.6801, 0.717, 0.7665], ["Al", 0.9222, 0.7023, 0.6904], ["Al", 0.6062, 0.2134, 0.5135], ["Al", 0.9922, 0.5647, 0.8724], ["Sc", 0.1433, 0.9277, 0.6967], ["O", 0.5581, 0.3833, 0.9013], ["N", 0.2494, 0.9901, 0.8571], ["O", 0.6026, 0.617, 0.8829], ["O", 0.2472, 0.3991, 0.5496], ["O", 0.6558, 0.3759, 0.7252], ["Al", 0.0587, 0.4337, 0.7793], ["N", 0.8699, 0.856, 0.4587], ["O", 0.4067, 0.2696, 0.6389], ["Al", 0.792, 0.4652, 0.8149], ["Al", 0.8943, 0.1024, 0.6734], ["Sc", 0.587, 0.9393, 0.5501], ["O", 0.1184, 0.6406, 0.9827], ["O", 0.1088, 0.128, 0.9872], ["Al", 0.8385, 0.4202, 0.5179], ["Al", 0.2635, 0.7054, 0.6184], ["O", 0.6559, 0.2689, 0.6361], ["O", 0.6196, 0.1239, 0.9837], ["Al", 0.7095, 0.1291, 0.6067], ["O", 0.8714, 0.1484, 0.618], ["O", 0.2823, 0.7949, 0.7119], ["Al", 0.9847, 0.2557, 0.5975], ["N", 0.3308, 0.5307, 0.8406], ["Al", 0.2883, 0.6025, 0.8959], ["O", 0.1841, 0.5573, 0.7576], ["Al", 0.8677, 0.3876, 0.9189], ["Al", 0.257, 0.9499, 0.5909], ["Al", 0.4207, 0.8353, 0.6851], ["O", 0.0291, 0.5645, 0.8152], ["O", 0.3203, 0.7636, 0.8967], ["O", 0.4272, 0.2658, 0.9647], ["O", 0.6712, 0.9716, 0.6171], ["O", 0.5941, 0.1401, 0.7663], ["Al", 0.6442, 0.2504, 0.8679], ["O", 0.0524, 0.0906, 0.6801], ["Al", 0.1489, 0.029, 0.9031], ["Al", 0.2533, 0.9363, 0.8003], ["N", 0.3599, 0.3629, 0.4631], ["Al", 0.2895, 0.3607, 0.8305], ["O", 0.4062, 0.7564, 0.6366], ["O", 0.046, 0.8972, 0.8931], ["O", 0.0424, 0.1578, 0.8967], ["O", 0.6866, 0.0844, 0.8489], ["Al", 0.8861, 0.1464, 0.9225], ["N", 0.7692, 0.8379, 0.5494], ["O", 0.3191, 0.2293, 0.7993], ["O", 0.5391, 0.6305, 0.7569], ["O", 0.6643, 0.3489, 0.8196], ["Al", 0.9163, 0.2494, 0.7535], ["O", 0.575, 0.8042, 0.6918], ["O", 0.0192, 0.579, 0.6001], ["N", 0.6041, 0.6045, 0.9802], ["O", 0.4711, 0.4101, 0.7714], ["Al", 0.8611, 0.5107, 0.5972], ["O", 0.0174, 0.7657, 0.5426], ["O", 0.4037, 0.9124, 0.5679], ["Al", 0.7035, 0.6898, 0.5293], ["Al", 0.3869, 0.8866, 0.9267], ["O", 0.1851, 0.018, 0.7577], ["N", 0.0814, 0.2853, 0.7447], ["Al", 0.0879, 0.4991, 0.6473], ["Sc", 0.5223, 0.5481, 0.8204], ["O", 0.6666, 0.1158, 0.5529], ["Al", 0.3519, 0.931, 0.5126], ["Al", 0.1667, 0.6582, 0.7118], ["O", 0.49, 0.4547, 0.5804], ["O", 0.8994, 0.7751, 0.6349], ["Al", 0.4223, 0.2929, 0.9109], ["Al", 0.8984, 0.8395, 0.9136], ["O", 0.2192, 0.5931, 0.6584], ["Al", 0.1795, 0.8157, 0.8706], ["O", 0.1819, 0.1818, 0.4758]]}, "definitions": "The barrier for holes is the channel's valence edge less the insulator's, and that for electrons is the insulator's conduction edge less the channel's. By our own rule, the glass's valence edge passes over one filled level for every 20 anions, which in oxides usually puts it 0.2 to 0.7 eV under the highest, and with nitrogen can put it further. Its conduction edge passes over up to as many empty levels that are spread over fewer than ten atoms.", "run_times": ["r²SCAN and HSE06 on the channel's crystal in our DFT code (8 atoms): 26 s on 16 vCPUs (Intel Xeon).", "melt, quench and vibrations of the glass with PET-MAD, 6 runs (123 atoms): 2,637 to 2,858 s each on 4 vCPUs (AMD EPYC).", "r²SCAN relaxation of the glass in our DFT code, 6 runs (123 atoms): 108 to 182 s each on 16 vCPUs (AMD EPYC).", "levels of the glass in our DFT code, once with HSE06 and twice with dielectric-dependent PBE0, 6 runs (123 atoms): 162 to 481 s each on 16 vCPUs (AMD EPYC, Intel Xeon).", "melt and quench of the insulator on the channel with PET-MAD, 10 runs (242 atoms): 594 to 1,226 s each on 16 vCPUs (AMD EPYC, Intel Xeon).", "r²SCAN relaxation of the stack in our DFT code, 10 runs (242 atoms): 80 to 140 s each on 16 vCPUs (AMD EPYC, Intel Xeon)."]}